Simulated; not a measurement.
{"formula": "NaZnAlF6", "space_group": "P-31c", "property": "band gap", "method": {"name": "HSE06, without phonons or spin–orbit coupling, but for the values that name the coupling", "program": "dft"}, "structure": {"cell": {"a": 5.107, "c": 9.558}, "sites": [["Na", "2b", 0, 0, 0], ["Zn", "2c", "1/3", "2/3", 0.25], ["Al", "2d", "2/3", "1/3", 0.25], ["F", "12i", 0.0319, 0.3811, 0.6434]], "relaxed_in": "r²SCAN", "starting_structure": "a calculated one from the Alexandria database"}, "values": {"band_gap_eV": 8.22, "gap_type": "direct", "valence_top_at": "Γ", "conduction_bottom_at": "Γ", "least_direct_gap_eV": 8.22, "band_gap_with_spin_orbit_eV": 8.21}, "ground_state": {"method": "r²SCAN", "program": "dft", "energy_above_hull_meV_per_atom": 5, "band_gap_eV": 6.47, "magnetic_order": "none"}, "notes_on_the_results": {"notes": ["The gap with spin–orbit coupling is HSE06's, less the 0.01 eV that the coupling takes from the gap in r²SCAN on this structure."], "on_the_method": {"known_error": "In our tests on 19 halides to which it gave over 6 eV, HSE06 was 2 eV narrower than the measured gap on average."}}, "run_times": {"this_property": ["HSE06 single point with band energies (18 atoms, 32 k-points, bands at 1 k-point): 11 s on 16 vCPUs (AMD EPYC).", "r²SCAN+SOC single point with band energies (18 atoms, 48 k-points, with a search for the band edges over many further k-points): 7 s on 16 vCPUs (AMD EPYC).", "Together these used 4.8 vCPU-minutes.", "Of these, the runs added for a study of the band edges with spin–orbit coupling (methods run: r²SCAN+SOC) used 1.9 vCPU-minutes.", "A calculation may also rest on runs that weren't added for it."]}}